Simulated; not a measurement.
{"formula": "SrCaHfSnO6", "space_group": "F-43m", "property": "orbital make-up of the electronic states", "method": {"name": "r²SCAN, with Löwdin's projections of the states", "program": "our DFT code", "known_error": "In our tests on 61 crystals, our DFT code and VASP agreed within 0.05 eV on a centre and 1 point on a share nine times in ten, but another choice of orbitals often changes a share by 10 to 60% of itself, and typically moves a centre by 0.1 eV, or by 0.3 for an early metal's d and 0.7 for a metal's p."}, "notes": ["Our DFT code projects the states on free atoms' orbitals, made orthogonal by Löwdin's method, and our own script averages over energy, so counts and shares are approximate.", "A shell's centre is the mean energy of the middle 80% of its filled states, over all its element's atoms, and its marks are the means around their 10% and 90% points. Its count includes its share of the bonds, so a formally empty shell has one too.", "What a shell has below the lowest energy that is counted, as in the 2s bands of N, O and F, is left out, so its count can be short.", "Energies are from the valence-band top, and states are counted down to −12 eV, or −17 for Sn 5s. A shell may have gaps between its marks, so its centre is a mean and needn't be a level. Weight in a distant band can pull a mark far out, and the centre too.", "The shares of the highest filled and the lowest empty state are means over any states that are degenerate with them. Those within 0.3 eV can differ, since a flatter band nearby can outweigh that state.", "The empty d shells of Sr and Ca are projected on for the shares, and not for the counts.", "The d shells of Sr and Ca are wide enough to take in part of the neighbours' states, so their weight in the filled states can be too high.", "These states are calculated without spin–orbit coupling, which would split Hf 5d and Sn 5p.", "The remaining notes are on the crystal's structure and ground state.", "The gap in r²SCAN is typically 20 to 30% too narrow, by our tests."], "caution": "Some of these results are doubtful; see the notes after them.", "structure": {"cell": {"a": 8.136}, "sites": [["Sr", "4a", 0, 0, 0], ["Ca", "4b", 0.5, 0.5, 0.5], ["Hf", "4c", 0.25, 0.25, 0.25], ["Sn", "4d", 0.75, 0.75, 0.75], ["O", "24g", 0.5012, 0.25, 0.25]], "relaxed_in": "r²SCAN", "starting_structure": "a calculated one from the Alexandria database"}, "values": {"filled_shells": {"Hf 5d": {"electrons_per_atom": 1.9, "centre_eV": -3.1, "lower_mark_eV": -4.6, "upper_mark_eV": -1.8}, "Sn 5s": {"electrons_per_atom": 0.6, "centre_eV": -6.37, "lower_mark_eV": -6.7, "upper_mark_eV": -5.6}, "Sn 5p": {"electrons_per_atom": 0.9, "centre_eV": -3.91, "lower_mark_eV": -4.6, "upper_mark_eV": -2.2}, "O 2p": {"electrons_per_atom": 5.1, "centre_eV": -1.96, "lower_mark_eV": -4.3, "upper_mark_eV": -0.5}}, "shares_within_0.3_eV_of_the_valence_band_top_percent": {"O 2p": 98, "Ca 3d": 1, "Sr 4d": 1, "the rest": 1}, "shares_within_0.3_eV_of_the_conduction_band_bottom_percent": {"Sn 5s": 8, "O 2p": 6, "the rest": 85}, "shares_of_the_highest_filled_state_percent": {"O 2p": 99, "the rest": 1}, "shares_of_the_lowest_empty_state_percent": {"Sn 5s": 8, "O 2p": 4, "the rest": 88}}, "ground_state": {"method": "r²SCAN", "program": "our DFT code", "energy_above_hull_meV_per_atom": 96, "magnetic_order": "none"}, "notes_on_the_results": {"notes": ["The rest of the states lies in shells that aren't named, such as most elements' outer s, or in no orbital, as between the atoms. At the conduction-band bottom it is so large that the named shells are a poor description. Most metals' empty p shells aren't projected on, so their neighbours' counts and shares take in part of that weight."]}, "run_times": {"this_property": ["Our DFT code, r²SCAN single point with density of states, 2 runs (10 atoms, 6×6×6 k-mesh, 12×12×12 k-mesh for the density of states): 9 to 11 s each on 16 vCPUs (AMD EPYC).", "Of these, the runs added for the analysis of the shells (methods run: r²SCAN) used 2.4 vCPU-minutes.", "Of these, the runs added for the analysis of the band edges (methods run: r²SCAN) used 2.9 vCPU-minutes.", "A calculation may also rest on runs that weren't added for it."]}}